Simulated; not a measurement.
{"formula": "CaHgPb", "space_group": "P6_3/mmc", "property": "surface energy and work function", "of": {"face": "(0 0 0 1)", "termination": "half a plane of Ca, with HgPb at 1.99 Å beneath it as cut"}, "method": {"name": "r²SCAN on a slab", "program": "dft", "known_error": "In our r²SCAN tests, work functions were 0.2 eV too low on average and up to 0.7 (37 faces of 16 crystals), and five elements' mean surface energies within 21% of measurement; compounds' are untested."}, "notes": ["The surface stress is rough: in our test on one face of a metal, it went from 0.8 to 1.9 N/m with the mesh and the thickness.", "The cut leaves half of one plane on each side, and a face that ends in a whole plane can have very different values.", "The cut breaks 14.0 Ca–Hg (3.50 Å), 14.0 Ca–Pb (3.50 Å) and 4.7 Ca–Ca (3.99 Å) bonds per nm², for the two new faces together.", "The slab is bare and stoichiometric. A learned potential (PET-OMat) chose its cut and starting positions, from which r²SCAN relaxed it, with its middle held. A reconstruction may have been missed, and no other thickness was tried.", "The values leave out spin–orbit coupling.", "The remaining notes are on the crystal's structure and ground state.", "A real form can lie above another if it is made at high pressure or temperature. DFT can also misrank two forms, as r²SCAN puts rutile above anatase, and hcp Co above bcc."], "caution": "Some of these results are doubtful; see the notes after them.", "values": {"surface_energy_J_per_m2": null, "work_function_eV": 2.94, "tensile_surface_stress_averaged_over_directions_N_per_m": 0.6, "outer_atoms_move_out_from_slab_middle_A": {"Ca": -0.49}}, "structure": {"cell": {"a": 4.974, "c": 7.978}, "sites": [["Ca", "2a", 0, 0, 0], ["Hg", "2c", "1/3", "2/3", 0.25], ["Pb", "2d", "1/3", "2/3", 0.75]], "relaxed_in": "r²SCAN", "starting_structure": "a calculated one from the Materials Project", "slab": {"atoms": 24, "thickness_A": 16.0, "surface_cell": {"a": 4.97, "b": 8.62, "gamma": 90.0}}}, "ground_state": {"method": "r²SCAN", "program": "dft", "energy_above_hull_meV_per_atom": 96, "magnetic_order": "none"}, "notes_on_the_results": {"notes": ["Relaxed in a learned potential, the crystal would itself distort in this face's cell. That may have lowered the surface energy by up to 0.06 J/m², so it isn't given as a value. The slab's free planes may have distorted too, so its other values are less sure.", "Another cut of this face gives 0.51 J/m², as the mean of its two sides.", "The remaining notes are on the crystal's structure and ground state.", "The crystal lies 96 meV per atom above another structure of this formula, one built by analogy with a form of CaHgSn, in space group P6_3mc."]}, "run_times": {"this_property": ["The learned potential PET-OMat, first guess at the structure, which DFT may not use (6 atoms): 7 s on 4 vCPUs (Intel Xeon).", "The learned potential PET-OMat, screening and relaxations of candidate slabs, 4 runs (at most 112 atoms): from 46 s (1 face) to 5.2 min (13 faces) on 16 vCPUs, summing to 8.9 min.", "r²SCAN relaxation in a fixed cell, 5 runs (cell with vacuum): from 18 s (12 atoms, 64 k-points, 5 steps) to 86 s (48 atoms, 15 k-points, 7 steps) on 16 vCPUs (AMD EPYC), summing to 4.8 min.", "r²SCAN single point, 5 runs: from 18 s (12 atoms, 693 k-points) to 76 s (24 atoms, 77 k-points, cell with vacuum) on 16 vCPUs, summing to 4.0 min.", "r²SCAN single point, 4 runs: from 14 s (6 atoms, 1,089 k-points) to 50 s (6 atoms, 1,470 k-points) on 4 vCPUs (AMD EPYC), summing to 2.4 min.", "Together these used 4.9 vCPU-hours.", "These runs were for 5 cuts of its faces together."]}}